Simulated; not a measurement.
{"formula": "Ba2ScPaS6", "space_group": "P2_1/c", "property": "effective masses", "method": {"name": "r²SCAN+rVV10 without spin–orbit coupling or phonons, as the bare bands' conductivity masses, averaged over each edge's carriers at 300 K", "program": "The DFT code and BoltzTraP2 26.3.1"}, "notes": ["A carrier's mass is the harmonic mean over directions.", "The distance to the next band is the least at one k-point, among the states within 0.1 eV of the edge.", "A density-of-states mass gives the effective density of states at 300 K, and can lie under the conductivity mass where a band isn't parabolic.", "Spin–orbit coupling splits a degenerate valence top, and can make the holes' density-of-states mass lighter.", "In reality an actinide's 5f bands are much changed by spin–orbit coupling and by correlation, which are left out, so the figures for any edge that is made of them are only a rough guide.", "Coordinates of k are in the reciprocal axes of the conventional cell.", "The remaining notes are on the crystal's structure and ground state.", "Few compounds of Pa have been made, so a missing competing phase is likelier than usual.", "The gap in r²SCAN+rVV10 is typically 20 to 30% too narrow, by our tests.", "With spin–orbit coupling a gap in r²SCAN+rVV10 is usually too narrow, so it needn't be nearer the real one than the gap without."], "caution": "Some of these results are doubtful; see the notes after them.", "values": {"electron_mass_mₑ": 20, "electron_masses_by_direction_mₑ": {"along b": 18, "at 5° from the normal to the bc plane": 21, "at 5° from c": 22}, "electron_density_of_states_mass_mₑ": 15, "effective_density_of_conduction_states_at_300_K_per_cm3": 1.4e+21, "conduction_bottom_at": "zone-boundary point k = (0.5, 0, 0)", "distance_to_the_next_conduction_band_eV": 0.0, "hole_mass_mₑ": 2.7, "hole_masses_by_direction_mₑ": {"at 12° from the normal to the ab plane": 2.1, "at 12° from a": 3.0, "along b": 3.5}, "hole_density_of_states_mass_mₑ": 6.2, "effective_density_of_valence_states_at_300_K_per_cm3": 3.9e+20, "valence_top_at": "zone-boundary point k = (0.5, 0.5, −0.5)", "distance_to_the_next_valence_band_eV": 0.0}, "structure": {"cell": {"a": 7.108, "b": 7.229, "c": 12.364, "beta": 124.91}, "sites": [["Ba", "4e", 0.2375, 0.0499, 0.7491], ["Sc", "2a", 0, 0, 0], ["Pa", "2d", 0.5, 0, 0.5], ["S", "4e", 0.1688, 0.2113, 0.4633], ["S", "4e", 0.2521, 0.7061, 0.4633], ["S", "4e", 0.3173, 0.0095, 0.2469]], "relaxed_in": "r²SCAN+rVV10", "starting_structure": "a calculated one from the Alexandria database"}, "ground_state": {"method": "r²SCAN+rVV10", "program": "dft", "energy_above_hull_meV_per_atom": 0, "magnetic_order": "none"}, "notes_on_the_results": {"notes": ["Two bands meet at the valence top, to within 5 meV."], "on_the_method": {"known_error": "We have no test on bands as narrow as its electrons', whose masses depend strongly on the functional, and whose real carriers often hop as small polarons."}}, "run_times": {"this_property": ["r²SCAN+rVV10 single point with band energies, 6 runs (20 atoms, 24 k-points): from 7 s (bands at 33 k-points) to 37 s (bands at 320 k-points) on 16 vCPUs, summing to 2.3 min.", "r²SCAN+rVV10 single point with band energies (20 atoms, 24 k-points, bands at 1 k-point): 26 s on 4 vCPUs (Intel Xeon).", "BoltzTraP2, band interpolation and Boltzmann transport (20 atoms, 18 bands, 594 irreducible k-points): 29 s on 4 vCPUs (AMD EPYC).", "Together these used 41 vCPU-minutes."]}}